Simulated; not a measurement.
{"formula": "Ag2NiPdO4", "space_group": "P2/m", "property": "phonon spectrum", "method": {"name": "harmonic phonons by finite displacements in r²SCAN+U", "program": "The DFT code for the forces and phonopy 4.13 for the interpolation, with our own scripts for the force constants and sums", "known_error": "In our tests on crystals that r²SCAN makes magnetic metals, the highest optical frequency at Γ, without any longitudinal shift, was typically 4% from the measured one and at worst 19% (12 crystals), but it gave a stable ferromagnet (hcp Co) a large imaginary mode in two programs."}, "notes": ["The force constants are from frozen waves at 10 distinct wavevectors, on a superlattice that is at least 10 Å across. The softest waves were calculated again with more k-points.", "The electrons are smeared by 0.15 eV, which weakens any anomaly that comes from the Fermi surface.", "The sums over the modes are given whether or not the crystal survives to each temperature, and leave out anharmonicity, thermal expansion, the electrons' part and the spins' part.", "The k-points can move a metal's low modes far: in our tests a denser mesh raised one by half in one metal, and made a large imaginary one real in another.", "An instability that the Fermi surface causes between the calculated wavevectors could be missed, as could a weak one to a uniform strain.", "The Debye temperature is that of a Debye spectrum with the same mean frequency, and can lie far from the usual one, which rests on the sound waves.", "The dispersion's lines are in the reciprocal axes of the conventional cell, and run from Γ up to the wave that doubles the primitive cell. A point with * is interpolated, which is least sure for the lowest branches, and can make a real mode imaginary.", "Wavevectors q are in the reciprocal axes of the conventional cell.", "The remaining notes are on the crystal's structure and ground state.", "r²SCAN+U can choose the wrong magnetic order, or give one to a crystal that really has none."], "caution": "Some of these results are doubtful; see the notes after them.", "values": {"has_imaginary_modes": false, "highest_frequency_cm-1": 638, "optical_frequencies_at_gamma_cm-1": [78, 81, 87, 105, 146, 195, 215, 268, 312, 320, 354, 428, 458, 486, 497, 506, 540, 543, 595, 598, 638], "frequencies_at_zone_boundary_cm-1": {"q = (0, 0, 1/2)": [31, 32, 59, 61, 78, 108, 149, 177, 185, 193, 201, 303, 338, 381, 420, 438, 491, 506, 509, 532, 574, 578, 620, 632], "q = (1/2, 0, 0)": [62, 67, 70, 78, 89, 108, 125, 140, 183, 216, 248, 251, 364, 390, 404, 430, 486, 504, 537, 540, 565, 577, 600, 634], "q = (1/2, 0, 1/2)": [68, 70, 79, 89, 118, 121, 129, 136, 181, 201, 225, 241, 376, 392, 394, 430, 478, 515, 526, 542, 569, 590, 612, 614], "q = (1/2, 1/2, 0)": [70, 85, 105, 110, 145, 155, 183, 188, 214, 218, 295, 333, 348, 430, 434, 463, 472, 489, 497, 532, 557, 567, 579, 589], "q = (1/2, 1/2, 1/2)": [72, 83, 102, 107, 136, 155, 189, 201, 217, 240, 304, 324, 341, 391, 446, 453, 481, 501, 514, 516, 528, 551, 590, 629], "q = (0, 1/2, 0)": [75, 88, 98, 106, 128, 134, 199, 224, 234, 236, 273, 315, 374, 414, 449, 452, 472, 488, 492, 541, 555, 572, 576, 581], "q = (0, 1/2, 1/2)": [77, 94, 95, 102, 148, 166, 185, 205, 224, 230, 281, 319, 370, 415, 428, 455, 490, 490, 490, 532, 532, 552, 590, 622]}, "dispersion_cm-1": {"(ζ, 0, 0)": {"ζ = 0": [0, 0, 0, 78, 81, 87, 105, 146, 195, 215, 268, 312, 320, 354, 428, 458, 486, 497, 506, 540, 543, 595, 598, 638], "ζ = 1/8*": [17, 22, 40, 77, 89, 89, 105, 143, 189, 215, 266, 303, 326, 360, 425, 453, 485, 498, 514, 543, 543, 593, 598, 638], "ζ = 1/4*": [36, 41, 65, 75, 96, 97, 121, 135, 174, 218, 260, 284, 340, 372, 419, 443, 485, 501, 527, 541, 550, 588, 599, 636], "ζ = 3/8*": [55, 56, 71, 78, 90, 112, 117, 154, 161, 219, 252, 262, 356, 384, 410, 434, 486, 503, 537, 538, 559, 582, 600, 635], "ζ = 1/2": [62, 67, 70, 78, 89, 108, 125, 140, 183, 216, 248, 251, 364, 390, 404, 430, 486, 504, 537, 540, 565, 577, 600, 634]}, "(0, ζ, 0)": {"ζ = 0": [0, 0, 0, 78, 81, 87, 105, 146, 195, 215, 268, 312, 320, 354, 428, 458, 486, 497, 506, 540, 543, 595, 598, 638], "ζ = 1/8*": [12, 35, 59, 83, 88, 105, 117, 147, 210, 214, 263, 304, 337, 363, 439, 451, 486, 498, 505, 541, 557, 592, 595, 626], "ζ = 1/4*": [50, 61, 83, 92, 96, 128, 152, 189, 200, 252, 253, 290, 364, 384, 438, 460, 483, 484, 506, 545, 572, 586, 588, 600], "ζ = 3/8*": [69, 92, 94, 96, 102, 152, 180, 196, 241, 250, 268, 292, 374, 405, 440, 466, 474, 481, 498, 550, 562, 575, 582, 583], "ζ = 1/2": [75, 88, 98, 106, 128, 134, 199, 224, 234, 236, 273, 315, 374, 414, 449, 452, 472, 488, 492, 541, 555, 572, 576, 581]}, "(0, 0, ζ)": {"ζ = 0": [0, 0, 0, 78, 81, 87, 105, 146, 195, 215, 268, 312, 320, 354, 428, 458, 486, 497, 506, 540, 543, 595, 598, 638], "ζ = 1/8*": [9, 9, 49, 77, 79, 84, 105, 146, 195, 213, 262, 310, 322, 359, 427, 454, 490, 498, 504, 542, 543, 597, 599, 637], "ζ = 1/4*": [18, 18, 72, 75, 79, 96, 107, 147, 194, 208, 244, 307, 328, 368, 424, 447, 494, 502, 502, 539, 552, 594, 607, 636], "ζ = 3/8*": [27, 27, 64, 66, 78, 108, 141, 148, 193, 202, 217, 304, 335, 377, 422, 440, 492, 504, 506, 535, 563, 587, 616, 634], "ζ = 1/2": [31, 32, 59, 61, 78, 108, 149, 177, 185, 193, 201, 303, 338, 381, 420, 438, 491, 506, 509, 532, 574, 578, 620, 632]}}, "density_of_states": {"bin_width_cm-1": 40, "percent_of_modes": [1, 8, 13, 8, 6, 7, 4, 3, 2, 5, 7, 7, 8, 9, 10, 4]}, "mean_frequency_cm-1": 328, "mean_frequency_by_element_cm-1": {"Ag": 120, "Ni": 234, "Pd": 266, "O": 471}, "debye_temperature_of_the_mean_frequency_K": 629, "widest_gap_cm-1": 0, "zero_point_energy_meV_per_atom": 61.0, "vibrational_free_energy_meV_per_atom": {"50 K": 61, "100 K": 58, "200 K": 47, "298 K": 28, "600 K": -68, "1000 K": -250}, "vibrational_entropy_J_per_K_mol_atoms": {"50 K": 2.2, "100 K": 6.7, "200 K": 15.1, "298 K": 22.3, "600 K": 37.5, "1000 K": 49.7}, "isochoric_heat_capacity_J_per_K_mol_atoms": {"50 K": 4.2, "100 K": 9.0, "200 K": 15.8, "298 K": 19.6, "600 K": 23.4, "1000 K": 24.3}, "isochoric_specific_heat_at_298_K_J_per_g_K": 0.353, "mean_on_site_force_constant_N_per_m": {"Ag": 136, "Ni": 218, "Pd": 582, "O": 223}, "rms_displacement_along_one_axis_at_298_K_Å": {"Ag": 0.101, "Ni": 0.079, "Pd": 0.069, "O": 0.084}, "rms_displacement_along_one_axis_at_0_K_Å": {"Ag": 0.041, "Ni": 0.039, "Pd": 0.029, "O": 0.052}, "rms_displacement_by_axis_at_298_K_Å": {"Ag": {"a": 0.107, "b": 0.104, "c": 0.092}, "Ni": {"a": 0.067, "b": 0.069, "c": 0.094}, "Pd": {"a": 0.061, "b": 0.058, "c": 0.083}, "O": {"a": 0.079, "b": 0.078, "c": 0.093}}}, "structure": {"cell": {"a": 5.28, "b": 3.045, "c": 6.454, "beta": 106.17}, "sites": [["Ag", "1a", 0, 0, 0], ["Ag", "1e", 0.5, 0.5, 0], ["Ni", "1f", 0, 0.5, 0.5], ["Pd", "1g", 0.5, 0, 0.5], ["O", "2m", 0.1158, 0, 0.3347], ["O", "2n", 0.3975, 0.5, 0.664]], "relaxed_in": "r²SCAN+U (U = 2.4 eV on Ni)", "starting_structure": "a calculated one, made by putting other elements into a structure from the Materials Project or the Crystallography Open Database and relaxing it with the learned potential PET-OMat"}, "ground_state": {"method": "r²SCAN+U", "program": "dft", "energy_above_hull_meV_per_atom": 0, "magnetic_order": "antiferromagnetic"}, "notes_on_the_results": {"notes": ["The zone's boundary is listed only where a wave doubles the cell. The softest mode there has 46% of its kinetic energy on Pd, 27% on Ni and 27% on O, and moves the atoms mostly along b.", "The spectrum has no gap wider than 6 cm⁻¹.", "It's calculated as a metal, without LO–TO splitting, so if the real crystal has a gap, the top of each band of modes may be too low.", "The forces are those of its calculated antiferromagnetic order at 0 K.", "The remaining notes are on the crystal's structure and ground state.", "The crystal comes out as a metal with its U, which suits insulators: a U favours moments, and an order of charges or orbitals that would open a gap can be missed."]}, "run_times": {"this_property": ["r²SCAN+U single point, 111 runs (spin-polarised): from 31 s (16 atoms, 480 k-points) to 9.6 min (32 atoms, 576 k-points) on 16 vCPUs (AMD EPYC), summing to 6.7 h.", "phonopy, phonon spectrum and thermal properties from given force constants (8 atoms): 2 s on 4 vCPUs (AMD EPYC).", "phonopy, phonon density of states from given force constants (8 atoms): 2 s on 4 vCPUs (AMD EPYC).", "phonopy, phonon dispersion from given force constants (8 atoms): 2 s on 4 vCPUs (AMD EPYC).", "Together these used 107 vCPU-hours."]}}